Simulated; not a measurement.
{"formula": "UNpO5", "space_group": "C2/c", "property": "magnetic ground state among collinear orders", "method": {"name": "r²SCAN", "program": "dft", "known_error": "On compounds of Ce, Yb and the actinides in our tests, it told rightly whether a magnet has a net moment or is an antiferromagnet in 29 of 41, and gave moments to 30 of 43 that have no magnetic order."}, "notes": ["The moments are spins alone, and a site's is that within a sphere whose radius is about 0.4 of its atom's shortest bond.", "A label such as O1 counts that element's sites, in the structure's order.", "The values with spin–orbit coupling rest on a further run, with no atom moved and the spins started along c. All the others leave it out. A small change in an actinide's spin doesn't show that the coupling matters little.", "A partly filled 5f shell has several states in r²SCAN, and a calculation can end in one that is up to 0.1 eV per atom above the lowest, with another gap and another ranking of the magnetic orders.", "The moments on uranium and neptunium are the spins alone, without the orbital moment, which opposes the spin and is usually as large or larger. The real moments on uranium and neptunium, and their order, may be quite different, or they may vanish.", "r²SCAN puts the filled 5f levels of uranium and neptunium too high and the empty ones too low, so the real gap may be much wider than r²SCAN's, as it was by 1.5 to 2 eV in our tests of three dioxides.", "The ground state's two gaps alone don't show whether spin–orbit coupling has inverted the bands.", "With spin–orbit coupling a gap in r²SCAN is usually too narrow, unless the bands are inverted, so it needn't be nearer the real one than the gap without."], "caution": "Some of these results are doubtful; see the notes after them.", "structure": {"cell": {"a": 9.272, "b": 6.674, "c": 8.052, "beta": 115.58}, "sites": [["U", "4e", 0, 0.463, 0.25], ["Np", "4a", 0, 0, 0], ["O", "4e", 0, 0.1045, 0.25], ["O", "8f", 0.0081, 0.2978, 0.9651], ["O", "8f", 0.2286, 0.4685, 0.3613]], "relaxed_in": "r²SCAN", "starting_structure": "a calculated one from the Alexandria database"}, "values": {"magnetic_order": "antiferromagnetic", "kind_of_order_is_decided_in_this_method": true, "net_moment_μB_per_formula_unit": 0.0, "site_moments_μB": {"U": [0.78, -0.78], "Np": [1.77, -1.77], "O1": [0.05, -0.05], "O2": [0.07, -0.07], "O3": [0.03, -0.03]}, "with_spin_orbit": {"sizes_of_spin_moments_μB": {"U": 0.71, "Np": 1.64}}, "without_it_on_the_same_k_points": {"sizes_of_spin_moments_μB": {"U": 0.78, "Np": 1.77}}, "list_of_orders": [{"order": "the ground state's order (spins opposed in none of the Np–U pairs at 3.69 Å, none of the Np–Np pairs at 4.03 Å, all of the U–U pairs at 4.06 Å, all of the Np–U pairs at 4.11 Å and half at 4.19 Å)", "energy_meV_per_magnetic_atom": -3.1}, {"order": "parallel spins", "energy_meV_per_magnetic_atom": 0}, {"order": "spins opposed in none of the Np–U pairs at 3.69 Å, none of the Np–Np pairs at 4.03 Å, none of the U–U pairs at 4.06 Å, none of the Np–U pairs at 4.11 Å and all at 4.19 Å", "energy_meV_per_magnetic_atom": 0.5}, {"order": "Np opposed to U (spins opposed in all of the Np–U pairs at 3.69 Å, none of the Np–Np pairs at 4.03 Å, none of the U–U pairs at 4.06 Å, all of the Np–U pairs at 4.11 Å and all at 4.19 Å)", "energy_meV_per_magnetic_atom": 5.4}]}, "ground_state": {"method": "r²SCAN", "program": "dft", "energy_above_hull_meV_per_atom": 38}, "notes_on_the_results": {"notes": ["By their coarse meshes of k-points, the list's energies can be several meV off.", "Spins are parallel out to 4.03 Å, and opposed in all of the U–U pairs at 4.06 Å and in all of the Np–U pairs at 4.11 Å. The pairs that O bridges at over 140° are Np–O–Np at 4.03 Å (142°), all parallel; Np–O–U at 4.11 Å (142°), all opposed; and Np–O–U at 4.19 Å (176°), half opposed.", "This is the lowest state found from 13 collinear starts. The list's distances and energies, per U or Np atom, are from rougher runs with fewer k-points, on the structure relaxed from parallel spins. With the full k-points, and relaxed only where that promised a gain, this state lies 3.1 meV per U or Np atom below parallel spins. Relaxing this order promised next to no gain, so its structure is the one to which the parallel start relaxed. The list leaves out further states, from +2.3 up."]}}